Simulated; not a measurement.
{"material": "amorphous W₇₄Ni₂₆", "nominal_atomic_percent": {"Ni": 26.0, "W": 74.0}, "how_its_cells_were_made": "The learned potential PET-MAD-S 1.6 cooled 6 melts of about 100 atoms (starting temperature 2700 to 3100 K) at 22 to 65 K/ps, with its pressure corrected to DFT's, to 45% of their starting temperature, and then to 300 K in a few ps. VASP, in r²SCAN at one k-point, without spin, then relaxed each glass's atoms and volume at 0 K. So fast a quench leaves more disorder than a real glass has, and the composition may really crystallise or unmix.", "cell": "Number 1 of 6. One cell's values scatter about the glass's.", "atoms_in_the_cell": {"Ni": 26, "W": 74}, "structure": {"method": "A learned potential's quench, relaxed in r²SCAN by VASP.", "cubic_cell_side_angstrom": 11.401, "positions_angstrom": {"Ni": [[0.25, 1.2, 6.66], [5.07, 4.3, 0.06], [8.14, 3.38, 5.55], [2.03, 2.41, 5.73], [10.65, 7.66, 2.8], [8.32, 8.23, 3.91], [5.65, 0.21, 2.45], [7.42, 9.17, 1.81], [9.4, 10.35, 10.21], [7.18, 3.38, 10.08], [6.29, 8.73, 5.36], [9.17, 3.54, 3.24], [6.98, 11.02, 9.67], [1.72, 0.97, 1.94], [5.79, 4.03, 6.5], [8.72, 9.24, 6.09], [4.14, 3.36, 4.85], [6.88, 9.05, 8.02], [3.9, 0.62, 0.82], [4.96, 10.8, 4.72], [9.69, 1.1, 2.87], [9.84, 9.27, 0.98], [5.44, 9.23, 2.93], [0.7, 5.6, 10.18], [11.34, 6.44, 7.92], [6.49, 7.06, 9.22]], "W": [[0.16, 2.92, 10.5], [4.84, 2.48, 9.31], [1.46, 7.89, 9.42], [11.13, 10.33, 6.03], [1.89, 0.78, 10.82], [10.58, 7.45, 5.46], [4.48, 11.29, 9.43], [1.64, 5.14, 1.15], [10.01, 10.05, 3.54], [8.99, 2.9, 0.72], [9.62, 2.6, 7.67], [3.84, 8.44, 4.73], [10.13, 7.41, 10.26], [3.22, 6.47, 10.96], [4.25, 8.3, 9.31], [5.07, 7.04, 7.18], [6.31, 4.42, 4.1], [5.5, 10.06, 0.35], [2.61, 5.99, 8.13], [7.64, 8.74, 10.6], [3.29, 7.91, 1.95], [7.12, 4.69, 1.58], [5.74, 7.16, 0.5], [0.81, 9.99, 1.72], [1.92, 6.56, 3.73], [8.98, 0.86, 5.48], [8.53, 7.15, 1.4], [9.89, 5.1, 6.34], [10.68, 0.52, 0.56], [11.15, 0.51, 9.02], [0.62, 3.77, 7.96], [0.54, 0.63, 4.04], [8.72, 7.16, 8.0], [5.14, 5.07, 9.17], [3.27, 10.4, 2.72], [4.17, 5.35, 2.25], [8.81, 1.44, 9.98], [7.04, 1.99, 7.7], [2.04, 3.55, 3.5], [10.68, 8.99, 8.11], [1.23, 5.2, 5.84], [2.45, 10.99, 5.65], [0.76, 7.5, 0.79], [2.19, 1.6, 8.28], [2.86, 2.93, 0.97], [3.51, 1.27, 3.8], [6.14, 6.91, 3.17], [0.33, 9.82, 10.61], [5.08, 2.78, 2.27], [7.47, 1.95, 2.76], [7.6, 4.78, 7.89], [3.5, 3.81, 7.22], [4.32, 1.21, 6.72], [6.14, 1.78, 4.93], [1.8, 8.01, 6.49], [7.25, 6.41, 5.71], [1.18, 9.08, 4.1], [7.49, 10.71, 3.91], [1.94, 10.33, 8.28], [8.07, 11.34, 0.89], [7.74, 5.69, 10.69], [6.71, 10.99, 6.55], [4.39, 9.76, 7.06], [6.21, 1.57, 0.09], [11.22, 5.13, 3.44], [3.98, 5.83, 5.22], [11.36, 2.83, 2.02], [9.83, 4.72, 9.4], [2.65, 3.9, 10.0], [2.98, 9.56, 11.21], [8.79, 5.84, 3.74], [8.93, 11.13, 7.88], [10.87, 2.9, 5.02], [10.29, 5.23, 0.82]]}}, "density": {"method": "The volume that VASP's r²SCAN gave after the learned potential's quench.", "known_error": "Against 31 measured amorphous metals it was 3% high on average, and its root-mean-square error in a change was 9%.", "g_per_cm3": 17.0}, "resistivity": {"method": "Calculated by the Kubo–Greenwood formula, in r²SCAN without spin, by our plane-wave PAW DFT code, at 500 eV on a shifted 3×3×3 mesh. The formula's delta function is broadened to a half-width of 0.1 eV at 1/e of its height. The conductivity is averaged over the axes. The structure is VASP's relaxed one, with no thermal motion, so the temperature enters only by the Fermi function. Spin–orbit coupling, localisation beyond the cell, and a real sample's impurities, voids and surfaces are left out.", "known_error": "It narrowly missed our bar on 93 measured amorphous metals with under 40% of Mn, Fe and Co. It was about 10% low on average, and the root-mean-square error of the logarithm was 26% (32% among films), against 53% for one constant. By a split made afterwards, the 71 that are based on transition metals give 21% against 28%, with 83% of clearly different pairs in the right order, where our bar is 85%. All ten that measure over 300 µΩ cm came out at 0.4 to 0.7 of that. Only one of the 93 held nitrogen, and none was a boride or phosphide of an early transition metal.", "cautions": ["Some of these results are doubtful; see the notes after them."], "at_300_k_microohm_cm": 144.0, "at_other_broadenings_microohm_cm": {"0.05 eV": 147.0, "0.2 eV": 140.0, "0.4 eV": 135.0}, "notes_on_the_results": {"cautions": ["In this cell, the program found no broadening at which the conductivity is level at 300 K.", "Among the checked alloys that were calculated at 100 to 200 µΩ cm, one constant did as well as this method (22%), so a small difference from another such alloy may not be real."]}}, "density_of_states": {"method": "Our sums over the same levels, in r²SCAN without spin, by our plane-wave PAW DFT code, each broadened by exp(−x²/s²) with s = 0.15 eV, and counting both spins.", "known_error": "It wasn't checked against measurements. A measured Sommerfeld coefficient is larger than the bare one, by the electrons' coupling to vibrations and spins.", "at_the_fermi_level_per_ev_and_atom": 0.73}, "run_times": ["r²SCAN ground state and Kubo–Greenwood sums in our DFT code (100 atoms): 289 s on 16 vCPUs (AMD EPYC)."]}